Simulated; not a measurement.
{"formula": "Sc4HfPd5", "space_group": "P4/mmm", "property": "orbital make-up of the electronic states", "method": {"name": "r²SCAN, with Löwdin's projections of the states", "program": "our DFT code", "known_error": "In our tests on 61 crystals, our DFT code and VASP agreed within 0.05 eV on a centre and 1 point on a share nine times in ten, but another choice of orbitals often changes a share by 10 to 60% of itself, and typically moves a centre by 0.1 eV, or by 0.3 for an early metal's d and 0.7 for a metal's p."}, "notes": ["Our DFT code projects the states on free atoms' orbitals, made orthogonal by Löwdin's method, and our own script averages over energy, so counts and shares are approximate.", "A shell's centre is the mean energy of the middle 80% of its filled states, over all its element's atoms, and its marks are the means around their 10% and 90% points. Its count includes its share of the bonds, so a formally empty shell has one too.", "Energies are from the Fermi level, and states are counted down to −12 eV, or −17 for Sc 3d and Hf 5d. A shell may have gaps between its marks, so its centre is a mean and needn't be a level. Weight in a distant band can pull a mark far out, and the centre too.", "Densities of states are of both spins, and are converged to about 5%, except beside narrow peaks and in dips. Those at the Fermi level are averaged over about 0.1 eV, so beside a steep edge they take in its tail.", "The rest of the states lies in shells that aren't named, such as most elements' outer s, or in no orbital, as between the atoms. Most metals' empty p shells aren't projected on, so their neighbours' counts and shares take in part of that weight.", "The d shell of Sc is wide enough to take in part of the neighbours' states, so its weight in the filled states and at the Fermi level can be too high.", "These states are calculated without spin–orbit coupling, which would split Hf 5d."], "structure": {"cell": {"a": 3.304, "c": 16.496}, "sites": [["Sc", "2g", 0, 0, 0.2021], ["Sc", "2g", 0, 0, 0.4005], ["Hf", "1a", 0, 0, 0], ["Pd", "1d", 0.5, 0.5, 0.5], ["Pd", "2h", 0.5, 0.5, 0.0956], ["Pd", "2h", 0.5, 0.5, 0.3006]], "relaxed_in": "r²SCAN", "starting_structure": "a calculated one from the Alexandria database"}, "values": {"filled_shells": {"Sc 3d": {"electrons_per_atom": 1.7, "centre_eV": -2.42, "lower_mark_eV": -4.6, "upper_mark_eV": -0.3}, "Hf 5d": {"electrons_per_atom": 2.9, "centre_eV": -3.03, "lower_mark_eV": -5.2, "upper_mark_eV": -0.4}, "Pd 4d": {"electrons_per_atom": 9.3, "centre_eV": -3.81, "lower_mark_eV": -4.8, "upper_mark_eV": -2.6}}, "states_at_the_fermi_level_per_eV_per_atom": 0.72, "mean_states_per_eV_per_atom_in_ranges_from_the_fermi_level": {"−1.5 to 0 eV": 0.5, "−0.3 to 0 eV": 0.58, "0 to 0.3 eV": 0.84, "0 to 1.5 eV": 1.16}, "shares_at_the_fermi_level_percent": {"Sc 3d": 44, "Hf 5d": 16, "Pd 4d": 15, "the rest": 25}, "states_at_the_fermi_level_per_eV_per_atom_of_its_element": {"Sc 3d": 0.8, "Hf 5d": 1.15, "Pd 4d": 0.22}}, "ground_state": {"method": "r²SCAN", "program": "our DFT code", "energy_above_hull_meV_per_atom": 19, "magnetic_order": "none"}, "notes_on_the_results": {"notes": ["Within 1.5 eV of the Fermi level the density of states, per eV and atom and averaged over about 0.1 eV, is highest (1.74) at +1.00 eV. Within 1.5 eV of the Fermi level it is lowest (0.31) at −1.25 eV."]}, "run_times": {"this_property": ["Our DFT code, r²SCAN single point with density of states (10 atoms, 363 k-points, 1,600-point k-mesh for the density of states): 23 s on 16 vCPUs (AMD EPYC)."]}}